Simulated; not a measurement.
{"formula": "BaLa2O4", "space_group": "Cmcm", "property": "lattice thermal conductivity", "of": {"temperature_K": 600}, "method": {"name": "the phonons' Boltzmann equation with three-phonon, four-phonon and isotope scattering, and wave-like tunnelling between branches, on forces from r²SCAN", "program": "The DFT code, phono3py 4.13 and FourPhonon 1.3, with our own scripts for the force constants", "known_error": "In our tests near 300 K, some in PBEsol, crystals that were too anharmonic for this method or had imaginary modes came out at 0.3 to 4 times the measured value."}, "notes": ["The crystal is taken as perfectly ordered, and any mixing of its elements on one kind of site, as in a solid solution, would usually lower the conductivity, and greatly if their masses differ widely.", "Wavevectors q are in the reciprocal axes of the conventional cell.", "The remaining notes are on the crystal's structure and ground state.", "The gap in r²SCAN is typically 20 to 30% too narrow, by our tests."], "caution": "Some of these results are doubtful; see the notes after them.", "structure": {"cell": {"a": 3.632, "b": 12.032, "c": 11.789}, "sites": [["Ba", "4c", 0, 0.1131, 0.25], ["La", "8f", 0, 0.3674, 0.0729], ["O", "4a", 0, 0, 0], ["O", "4c", 0, 0.4585, 0.25], ["O", "8f", 0, 0.2628, 0.6053]], "relaxed_in": "r²SCAN", "starting_structure": "a calculated one from the Alexandria database"}, "values": {"conductivity_W_per_m_K": null}, "ground_state": {"method": "r²SCAN", "program": "dft", "energy_above_hull_meV_per_atom": 40, "magnetic_order": "none"}, "notes_on_the_results": {"notes": ["The conductivity isn't settled, since at 600 K the calculated widths of its phonons are on average 9.9% of their frequencies, and we trust this perturbation theory only up to 8%. The fitted force constants give no imaginary phonon.", "The solution itself came to 1.73 W/(m K), as a mean over directions. That and the figures below may be far off, and count as no values. In our tests, crystals that were too anharmonic mostly came out at 0.4 to 0.9 times their measured conductivities, but CuI at 4 times. The force constants were fitted to the forces in 100 randomly displaced supercells, with Born charges found by perturbation theory with r²SCAN.", "By direction, the solution came to 2.29 W/(m K) along a, 1.56 along b and 1.33 along c.", "The heat capacity is 2.18 MJ/(m³ K). In displacements as large as classical thermal motion's, the cubic forces are 23% of the harmonic ones. The strongest bonds set that figure, which says little of a loosely held atom. Over all the modes, most of which carry little heat, the phonons' widths are on average 9.9% of their frequencies. Four-phonon collisions make 24% of the scattering of those that carry the heat.", "Half of the heat is carried by phonons below 69 cm⁻¹, and nine tenths below 172, in a spectrum that reaches 523. Half is carried by free paths of over 3.5 nm, in modes that hold 3.0% of the heat capacity. Half is carried by phonons that are faster than 2.3 km/s, and half by those that live longer than 1.7 ps. These medians follow whichever modes still carry the heat, so more scattering can raise them.", "By frequency, in steps of 50 cm⁻¹ from zero, the shares of the heat are 39, 31, 17, 4, 2, 2 and 1%, with 4% above 350. By branch, counted from the lowest at each wavevector, the first 6 carry 11, 20, 10, 8, 5 and 3%, and the other 36 together 44%.", "These are the 8 modes with the largest shares of the heat on this mesh of 650 wavevectors, each with its number of equivalent wavevectors, its frequency, speed and lifetime, and their joint share: branch 2 at q = (1/13, 1/5, 1/5), ×8, 32 cm⁻¹, 2.9 km/s, 13 ps, 2.6%; branch 4 at q = (0, 1/5, 1/5), ×4, 40 cm⁻¹, 5.0 km/s, 8.5 ps, 2.5%; branch 2 at q = (1/13, 1/5, 0), ×4, 26 cm⁻¹, 3.0 km/s, 16 ps, 2.0%; branch 3 at q = (0, 0, 1/5), ×2, 26 cm⁻¹, 4.6 km/s, 14 ps, 1.9%; branch 2 at q = (1/13, 0, 1/5), ×4, 24 cm⁻¹, 3.1 km/s, 14 ps, 1.8%; branch 2 at q = (0, 1/5, 1/5), ×4, 19 cm⁻¹, 2.3 km/s, 28 ps, 1.7%; branch 2 at q = (1/13, 1/5, 2/5), ×8, 38 cm⁻¹, 3.3 km/s, 6.6 ps, 1.4%; branch 2 at q = (0, 1/5, 0), ×2, 16 cm⁻¹, 2.8 km/s, 22 ps, 1.1%. The modes nearest Γ also stand for the longer waves that the mesh misses, so their shares, and those of the lowest frequencies, depend on the mesh. The four-phonon rates are sampled at random, so the lifetime and share of a mode that is scattered mostly that way can be far off.", "It would be 34% higher without four-phonon scattering, the same with one isotope of each element, and 1% lower by relaxation times, which treat every collision as resisting the flow. Tunnelling between modes gives 29% of it, or 0.50 W/(m K), which is left out of the shares of the heat above. Our own correction for the longest sound waves, which phono3py's mesh samples poorly, gives 5% of the conductivity. In grains of 100 nm, whose walls scatter every phonon, it is 1.59 W/(m K), or 92% as much. That includes 0.50 W/(m K) of tunnelling, which was calculated again with the walls' scattering added to the modes' widths. Of the heat in those grains, tunnelling aside, half is carried below 74 cm⁻¹ and nine tenths below 181, and the lowest three branches carry 36%. With tunnelling, the conductivity within such a grain is 2.19 W/(m K) along a, 1.42 along b and 1.17 along c. Tunnelling isn't calculated again for the mean values without four-phonon scattering and with one isotope of each element, but is held at 0.50 W/(m K).", "By the fitted force constants, the lowest optical mode at Γ is 30 cm⁻¹, moving the atoms mostly along a, with 90% of its kinetic energy on La and 10% on O; and the lowest mode of the waves that double the cell, at q = (0, 0, 1/2), is 21 cm⁻¹, moving the atoms mostly along a, with 70% of its kinetic energy on La, 18% on Ba and 12% on O. Under 40 cm⁻¹ the fit can be off by tens of cm⁻¹, and can hide a weak instability. A mode can be low because its atoms are heavy, so these shares needn't show which atom is held most loosely.", "At 600 K its phonons are strongly damped. Heat then also shifts their frequencies, which is left out, and can change the value by a third or more.", "A separate calculation of its harmonic spectrum, by frozen waves, found no imaginary mode at its own wavevectors.", "The remaining notes are on the crystal's structure and ground state.", "The crystal lies 40 meV per atom above another structure of this formula, one from the Materials Project in space group Pnma."]}, "run_times": {"this_property": ["Drawing of randomly displaced supercells: 2 s on 4 vCPUs (AMD EPYC).", "r²SCAN single point, 74 runs: from 12 s (42 atoms, 4 k-points) to 28 s (56 atoms, 4 k-points) on 4 vCPUs (AMD EPYC), summing to 24 min.", "r²SCAN single point, 30 runs: from 9 s (42 atoms, 12 k-points) to 17 s (70 atoms, 4 k-points) on 16 vCPUs (AMD EPYC), summing to 6.7 min.", "r²SCAN DFPT permittivity and Born charges with their ground state (14 atoms, 48 k-points, further k-points of its own for the field's response): 16 s on 16 vCPUs (AMD EPYC).", "phono3py and FourPhonon, phonon Boltzmann transport with three-phonon scattering and randomly sampled four-phonon processes, after a fit of force constants to given forces (14 atoms, 650 three-phonon q-points): 3.7 min on 16 vCPUs (AMD EPYC).", "Together these used 4.4 vCPU-hours."]}}